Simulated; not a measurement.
{"formula": "PbAc2CoO6", "space_group": "P2_1/c", "property": "relaxed structure and formation energy", "method": {"name": "r²SCAN+U (U = 2.3 eV on Co)", "program": "dft", "known_error": "On oxides and halides with a U in our tests, it missed measured formation enthalpies by 0.03 eV per atom and volumes by 1% on average."}, "notes": ["A learned potential took the relaxation's first steps, and DFT finished it. No distortion of lower symmetry was looked for, except any that an order of spins or orbitals brings, so the crystal may be unstable against one.", "The values with spin–orbit coupling rest on a further run, with no atom moved and the spins started along c. All the others leave it out. In our tests on four compounds of Pb, formation energies lay 0.12 eV per atom below measured enthalpies on average without the coupling, and 0.03 below with it.", "The hull is built from a list of measured and predicted phases of these elements, in the same method. Most of those were relaxed by a learned potential and then loosely by DFT, which in a few left the potential's cell as it was.", "The energies of the metals with a U, and of O₂, F₂ and Cl₂, each have a shift that is fitted to measured formation enthalpies.", "A label such as O1 counts that element's sites, in the structure's order.", "The formation energy is relative to fcc Pb, Co's fitted energy, fcc Ac and O₂'s fitted energy.", "Our list of phases has no other structure of this formula, so none was compared.", "Actinium has no stable isotope, so this crystal is radioactive.", "Its gap is called direct or indirect in the zone of the magnetic cell, which is twice as large as the crystal's primitive cell and folds its bands.", "In our tests on oxides, the gap in r²SCAN with a U missed measured ones by 0.5 eV on average, and was about as often too wide as too narrow.", "r²SCAN+U can choose the wrong magnetic order, or give one to a crystal that really has none."], "caution": "Some of these results are doubtful; see the notes after them.", "values": {"formation_energy_eV_per_atom": -2.497, "energy_above_hull_meV_per_atom": 38, "band_gap_eV": 1.44, "gap_is_direct": true, "least_direct_gap_eV": 1.44, "density_g_per_cm3": 9.38, "volume_Å3_per_atom": 14.44, "magnetic_order": "antiferromagnetic", "kind_of_order_is_decided_in_this_method": true, "net_moment_μB_per_formula_unit": 0.0, "formation_energy_with_spin_orbit_eV_per_atom": -2.47, "band_gap_with_spin_orbit_eV": 1.45, "dimensions_of_bonding": 3, "is_polar": false, "nearest_neighbours_Å": {"Co–O": 2.11, "Pb–O": 2.18, "Ac–O": 2.5}, "neighbours": {"Pb": "6 O at 2.18 Å [PbO₆ octahedron]", "Co": "6 O (2 at 2.11, 2 at 2.13 and 2 at 2.14 Å) [CoO₆ octahedron]", "Ac": "8 O at 2.50 to 2.94 Å [2 more O at 3.41 to 3.48 Å]", "O1": "1 Co at 2.11 Å, 1 Pb at 2.18 Å (Co–O–Pb 150°) and 2 Ac at 2.50 and 2.61 Å", "O2": "1 Co at 2.13 Å, 1 Pb at 2.18 Å (Co–O–Pb 151°) and 3 Ac (1 at 2.52, 1 at 2.78 and 1 at 2.94 Å)", "O3": "1 Co at 2.14 Å, 1 Pb at 2.18 Å (Co–O–Pb 151°) and 3 Ac (1 at 2.53, 1 at 2.77 and 1 at 2.93 Å)"}, "shortest_distances_of_other_pairs_Å": {"Co–Ac": 3.4, "Pb–Ac": 3.41}, "lowest_mixture_of_other_formulas": [{"formula": "AcCoO3", "space_group": "C2/c", "share_of_atoms": 0.5, "formation_energy_eV_per_atom": -2.548, "structure_is_by_analogy": true}, {"formula": "Pb2Ac2O7", "space_group": "Fd-3m", "share_of_atoms": 0.275, "formation_energy_eV_per_atom": -2.403, "structure_is_by_analogy": true}, {"formula": "Pb4Ac2O7", "space_group": "P-1", "share_of_atoms": 0.163, "formation_energy_eV_per_atom": -2.278, "structure_is_by_analogy": true}, {"formula": "Ac2O3", "space_group": "P-3m1", "share_of_atoms": 0.062, "formation_energy_eV_per_atom": -3.688, "structure_is_from": "the Materials Project"}], "energy_above_that_mixture_meV_per_atom": 38}, "structure": {"cell": {"a": 5.845, "b": 5.973, "c": 10.114, "beta": 125.1}, "sites": [["Pb", "2a", 0, 0, 0], ["Co", "2d", 0.5, 0, 0.5], ["Ac", "4e", 0.2613, 0.0471, 0.7502], ["O", "4e", 0.1649, 0.0278, 0.2546], ["O", "4e", 0.2566, 0.7039, 0.048], ["O", "4e", 0.3444, 0.2096, 0.0478]], "relaxed_in": "r²SCAN+U (U = 2.3 eV on Co)", "before_relaxation": {"source": "a calculated one from the Alexandria database", "space_group": "P2_1/c", "cell": {"a": 5.871, "b": 6.065, "c": 10.155, "beta": 125}, "sites": [["Pb", "2a", 0, 0, 0], ["Co", "2d", 0.5, 0, 0.5], ["Ac", "4e", 0.2635, 0.0537, 0.7501], ["O", "4e", 0.1601, 0.0321, 0.2564], ["O", "4e", 0.2565, 0.7001, 0.0507], ["O", "4e", 0.3524, 0.2067, 0.0512]]}}, "notes_on_the_results": {"notes": ["Through its 6 O, Pb shares faces with 2 Ac, edges with 4 Ac, and corners with 6 Co and 2 Ac. Through its 6 O, Co shares faces with 2 Ac, edges with 4 Ac, and corners with 6 Pb and 2 Ac. Through its 8 O, Ac shares faces with 1 Pb and 1 Co, edges with 2 Pb, 2 Co and 4 Ac, and corners with 1 Pb, 1 Co and 6 Ac.", "Occupations of the d shells' natural orbitals, out of 1 for each spin, with U = 2.3 eV on Co: Co, majority 1.00 × 2, 0.99, 0.98 × 2 and minority 0.99, 0.98, 0.12 × 2, 0.04.", "The electrons with a U may settle in several states, and this is the lowest that a search found in this cell."]}, "run_times": {"relaxation_and_ground_state": ["The learned potential PET-OMat, first guess at the structure, which DFT may not use (20 atoms): 7 s on 4 vCPUs (AMD EPYC).", "r²SCAN+U single point, 7 runs (20 atoms): from 32 s (36 k-points, light settings) to 19 min (36 k-points, spin-polarised) on 4 vCPUs (Intel Xeon), summing to 30 min.", "r²SCAN+U single point, 13 runs: from 25 s (20 atoms, 36 k-points, spin-polarised, light settings) to 3.5 min (40 atoms, 75 k-points, spin-polarised) on 16 vCPUs (Intel Xeon), summing to 16 min.", "r²SCAN+U search for the lowest filling of the orbitals, 3 runs (spin-polarised, light settings): from 75 s (40 atoms, 4 k-points) to 14 min (20 atoms, 8 k-points) on 4 vCPUs (Intel Xeon), summing to 29 min.", "r²SCAN+U relaxation, 4 runs (20 atoms): from 54 s (36 k-points, 7 steps) to 13 min (72 k-points, spin-polarised, 12 steps) on 16 vCPUs (Intel Xeon), summing to 20 min.", "r²SCAN+U single point with band energies, 3 runs (40 atoms, spin-polarised): from 71 s (18 k-points, bands at 11 k-points) to 9.6 min (75 k-points, bands at 80 k-points) on 16 vCPUs (Intel Xeon), summing to 16 min.", "r²SCAN+U+SOC single point with band energies (40 atoms, 18 k-points, bands at 11 k-points): 32 min on 16 vCPUs (Intel Xeon).", "Together these used 26 vCPU-hours."]}}